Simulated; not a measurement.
{"formula": "GdYbAg2", "space_group": "Fm-3m", "property": "optical response and colour of a metal", "method": {"name": "r²SCAN", "program": "dft", "known_error": "In our tests on 21 metals, its reflectance near 633 nm missed the measured one by 4 percentage points in the median, but by 19 to 28 in copper, TiN and AuAl₂, and in an earlier test by 38 in VN."}, "notes": ["The spectrum is that of independent particles, without local fields or spin–orbit coupling. The free electrons' damping isn't calculated, but taken as 0.1 eV. The transitions between bands are smeared by 0.1 eV, and their lifetimes, which would smooth peaks and dips, are left out.", "A reflectance is a flat surface's at normal incidence, and the colour is that of its mirror reflection in daylight. They and ε are means over polarisations. The film is free-standing and has that mean ε, and the sunlight is AM1.5G. The sphere is far smaller than the wavelength, and a value for a range is a mean over photon energy. The dip is the lowest clear local minimum from 390 to 750 nm, and its place is only rough.", "The lowest plasmon is taken as the first energy at which ε₁ rises through zero with an ε₂ under 2, or under 5 if that zero is sharp. The strongest peak of energy loss can lie far higher. Over 8 eV ε₁ often grazes zero, so the plasmon can be many eV wide, and another zero could have counted. Its energy hasn't been tested against measurement.", "The remaining notes are on the crystal's structure and ground state.", "r²SCAN binds trivalent Yb too weakly, by about 0.6 eV for each Yb atom beyond its usual error, and divalent YbCl₂ by 0.4, in our tests against measurement. It also puts Yb's filled 4f levels too high, which narrows the gap of a compound of divalent Yb or closes it.", "r²SCAN can choose the wrong magnetic order in a metal."], "caution": "The crystal's structure or ground state is in some doubt; see the notes after the results.", "values": {"unscreened_plasma_energy_of_free_electrons_eV": 4.37, "lowest_plasmon_eV": 11.17, "interband_onset_eV": null, "reflectance_percent": {"450 nm": 49, "550 nm": 42, "633 nm": 60, "650 nm": 63}, "permittivity_at_633_nm": {"ε1": -5.8, "ε2": 6.4}, "dip_in_reflectance": {"wavelength_nm": 550, "reflectance_percent": 42}, "interband_ε2": {"0.5 eV": 77, "0.75 eV": 44, "1 eV": 22, "1.25 eV": 17, "1.5 eV": 12, "2 eV": 5.9, "3 eV": 5.2, "5 eV": 6.5}, "plasmonic_quality_−ε1/ε2_at_633_nm": 0.9, "colour_CIELAB": {"L*": 74, "a*": 9, "b*": -2, "C*": 9}, "sunlight_absorbed_by_an_opaque_piece_percent": 36, "daylight_through_a_10_nm_film_percent": 48, "width_of_hyperbolic_range_eV": null, "absorption_of_a_small_sphere_in_water_um2_per_um3": {"400 to 700 nm": 35, "700 to 1350 nm": 6.1}, "mean_interband_ε2_from_800_to_2500_nm": 30}, "structure": {"cell": {"a": 7.268}, "sites": [["Gd", "4a", 0, 0, 0], ["Yb", "4b", 0.5, 0.5, 0.5], ["Ag", "8c", 0.25, 0.25, 0.25]], "relaxed_in": "r²SCAN", "starting_structure": "a calculated one from the Alexandria database"}, "ground_state": {"method": "r²SCAN", "program": "dft", "energy_above_hull_meV_per_atom": 0, "magnetic_order": "antiferromagnetic"}, "notes_on_the_results": {"notes": ["The mean ε₁ first rises through zero at 3.59 eV, but with an ε₂ of 5.0 that is too damped to count as a plasmon. The lowest zero that is sharp, or has little loss, is the plasmon at 11.17 eV.", "Up to 8 eV, the mean ε₂ of the transitions between bands has local peaks of 9.1 at 2.4 eV and 6.9 at 4.8 eV. It is already over 1 at 0.3 eV, the lowest energy that is looked at, so no onset is given. A clear window, in which it stays under 1 just above the plasmon, is looked for only where the plasmon lies under 5 eV.", "At 633 nm, depending on the polarisation, the reflectance runs from 59 to 61%, a contrast of 2 points.", "Between 0.5 and 5 eV, a small sphere of it in water absorbs with its most prominent peak at 2.88 eV, where its cross-section for each volume is 54 μm² per μm³ and ε is −2.1 + 5.1i for the polarisation that absorbs most. The sphere's plasmon needs ε₁ near −3.5 and a small ε₂.", "From 5.94 eV to 6.16 eV, ε₁ is negative for one polarisation and positive for another, and that is the widest of several such stretches. But to count as hyperbolic it has to be larger in size than ε₂ in both, and no such range is 0.05 eV wide. Within that stretch it comes nearest at 5.97 eV, where ε is −0.18 + 4.2i at 34° from a and 0.18 + 4.2i along c.", "r²SCAN puts the filled d bands of Ag too high, so any transitions from them begin too low, in a true metal by some tenths of an eV. These are the figures of the magnetic order that is given, and can change much with that order. The plasma energy and colour can be far off if the moments are false. Correlation, which makes the electrons of a narrow f band heavier, is left out, so the real plasma energies are probably lower. Its magnetic order, with its orbitals, has less symmetry than the structure, and so adds to any difference between polarisations. Domains, or warmth, would average that part out. r²SCAN misplaces the f levels of Gd and Yb, so the transitions from or to them are unreliable.", "The order of its spins splits polarisations that the structure makes alike, so its contrast between polarisations and any hyperbolic range may owe something to that order, and aren't given as values.", "The remaining notes are on the crystal's structure and ground state.", "In its magnetic order, a distortion strains the crystal by up to 0.5%, which is averaged out in the structure that is given.", "Spin–orbit coupling takes the ground state's density of states at the Fermi level from 0.98 to 1.44 per eV per atom. So large a change may come from a sharp peak, and is then unreliable."]}, "run_times": {"this_property": ["r²SCAN single point with independent-particle optics (8 atoms, 1,372 k-points, 88 empty bands, k·p interpolation between the k-points, spin-polarised): 68 min on 16 vCPUs (Intel Xeon)."]}}